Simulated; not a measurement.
{"formula": "Li2Mg6Pd", "space_group": "P-3m1", "property": "plasma frequency and Fermi velocity", "method": {"name": "r²SCAN", "program": "The DFT code and BoltzTraP2 26.3.1", "known_error": "In our tests on 28 metals, its plasma frequencies missed the measured ones by 13% in the median and were mostly too high, most of all in the magnets Fe and FeSn, at 1.7 and 2.6 times the measured."}, "notes": ["BoltzTraP2 interpolated the bands from 377 irreducible k-points. The sums over the Fermi surface are at 300 K, without spin–orbit coupling. The plasma frequency is Drude's, unscreened. All electrons are taken to have one mean free path λ, which isn't calculated. Correlations that make electrons heavier are left out."], "values": {"plasma_frequency_eV": 6.15, "rms_fermi_velocity_1e5_m_per_s": 9.54, "resistivity_times_mean_free_path_1e-16_ohm_m2": 12.9, "lowest_plasma_frequency_eV": 5.56, "highest_plasma_frequency_eV": 6.42, "resistivity_times_mean_free_path_along_best_axis_1e-16_ohm_m2": 11.9, "resistivity_times_mean_free_path_along_worst_axis_1e-16_ohm_m2": 15.5}, "structure": {"cell": {"a": 4.755, "c": 8.86}, "sites": [["Li", "2d", "1/3", "2/3", 0.2172], ["Mg", "2c", 0, 0, 0.3069], ["Mg", "2d", "1/3", "2/3", 0.5516], ["Mg", "2d", "1/3", "2/3", 0.9059], ["Pd", "1a", 0, 0, 0]], "relaxed_in": "r²SCAN", "starting_structure": "a calculated one from the Alexandria database"}, "ground_state": {"method": "r²SCAN", "program": "dft", "energy_above_hull_meV_per_atom": 20, "magnetic_order": "none"}, "notes_on_the_results": {"notes": ["The plasma frequency is 6.42 eV in the ab plane and 5.56 along c, with a root mean square of 6.15. On their own k-mesh, these sums have 0.31 states per eV and atom at the Fermi level.", "The resistivity times λ is 11.9 × 10⁻¹⁶ Ω m² in the ab plane and 15.5 along c, with a harmonic mean of 12.9."]}, "run_times": {"this_property": ["r²SCAN single point with band energies (9 atoms, 320 k-points, bands at 69 k-points): 26 s on 4 vCPUs (Intel Xeon).", "r²SCAN single point with band energies, 4 runs (9 atoms, 320 k-points): from 5 s (bands at 377 k-points) to 20 s (bands at 161 k-points) on 16 vCPUs, summing to 49 s.", "BoltzTraP2, band interpolation and Boltzmann transport, 3 runs (9 atoms, 6 bands): from 15 s (161 irreducible k-points) to 16 s (377 irreducible k-points) on 4 vCPUs (AMD EPYC), summing to 47 s.", "Together these used 18 vCPU-minutes."]}}